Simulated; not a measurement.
{"material": "amorphous SiO₂/largely crystalline HfO₂ with an oxide layer of 50% Tb and 50% Zr", "family": "dipole layers between amorphous silica and largely crystalline hafnia", "design": {"dopant": "Zr", "codopant": "Tb", "share": 50}, "added_cations_1e14_per_cm2": {"Tb": 3.63, "Zr": 3.63}, "method": "Learned potentials made this structure. NEP89 quenched the two films, and PET-MAD relaxed them, and then, with every mass set to 25 u, melted the middle of the stack at 5000 K, held it at 3200 K for 4.5 ps, cooled it to 1400 K in 9 ps and then to 100 K, and relaxed it. r²SCAN in our DFT code at 500 eV (PAW, Γ point, dipole correction) then relaxed it for up to 12 steps, towards 0.12 eV/Å. Atoms tagged 0 stayed where the potentials put them, and those tagged 2 moved as one body. The undoped stacks' and crystalline oxides' values were calculated beforehand in our DFT code, with the same PAW files. A threshold shift is the vacuum step of a blank, which is the same stack with a layer of HfO₂, less this stack's. The learned potential is poor for open 4f shells, so it melted Y in place of Tb, and only the DFT relaxation tells the two apart. There Tb is trivalent, with its 4f electrons held in the core, so their levels are left out of the gap.", "check_against_measurements": "This method missed its check: for six elements, differences between mean shifts were 0.32 V off, where 0.25 was allowed and predicting no change gives 0.44. That supports a large change's direction, and not its size. The other quantities are unchecked. No measured shift was compared for Tb. No measured shift was compared for Zr.", "limits": "There is no silicon channel, gate metal or fixed charge, and the layer was put at the interface by hand. The potentials have no explicit long-range electrostatics. PET-MAD's energies favour large dipoles more than r²SCAN's do, so it probably exaggerates differences between layers. The slab's free faces can set its gap. The melt's height is fixed by an assumed volume for each oxide, which the added thickness mostly repeats.", "note": "This is one small glass. Its step scatters from glass to glass by 0.6 to 1.2 V, depending on the layer, so only the mean of many is a prediction. A state's shares are as our DFT code divides it among the atoms, and another division would give other shares.", "caution": "Some of these results are doubtful; see the notes after them.", "zero_of_the_shifts": "The blank only adds HfO₂ to HfO₂, which should shift nothing, yet its vacuum step lies 0.26 ± 0.05 V from that of the stack with no layer, for an unknown cause. So the zero of these shifts is unsure by about that much, and those from the blank were mostly more negative than the measured ones.", "threshold_shift_of_all_cells_V": {"mean": -0.348, "standard_error": 0.06, "cells": 125, "mean_from_the_stack_with_no_layer": -0.085}, "r2SCAN": {"vacuum_step_hafnia_less_silica_eV": -0.831, "slab_gap_eV": 3.964, "highest_filled_state_shares": {"O": 0.95, "Si": 0.01, "Hf": 0.03, "Tb": 0.0, "Zr": 0.0}, "lowest_empty_state_shares": {"O": 0.42, "Si": 0.0, "Hf": 0.57, "Tb": 0.01, "Zr": 0.01}, "threshold_shift_V": -0.259, "largest_force_left_eV_per_angstrom": 0.062, "dopants": {"Tb": {"effective_coordination_number": 5.51, "oxygen_bond_angstrom": 2.322, "share_of_its_oxygens_on_Si": 0.3, "share_of_its_oxygens_on_Hf": 0.74}, "Zr": {"effective_coordination_number": 4.35, "oxygen_bond_angstrom": 2.03, "share_of_its_oxygens_on_Si": 0.39, "share_of_its_oxygens_on_Hf": 0.5}}, "Si_O_Si_bridges": 42, "oxygens_on_one_Si": 12, "O_O_bonds": 0}, "structure_from_the_learned_potentials": {"cell_angstrom": [10.5, 10.5, 29.0], "elements": "O O O Si O O Si Si O O O O O O Si O O Si Si O O O Si O O Si Si Si Si O O O Si Si O O O O O O O O O Si O Si O O O O O O Si Si Si O Si O Si O Si O O Si O Si Si O O O O O O O Hf Hf O O O Hf O O O Hf O Hf Hf O O O O Hf O Hf O O Hf O Hf O Hf O O Hf O Hf O O O O O O Hf O O O O Hf Hf Hf O O O O O Hf O Hf O O O Hf Hf Hf O O Hf O Hf O O O O O Tb Tb O Tb O O O O O Tb O O Zr O O O O O Zr Zr Zr O", "tags": "0101010001001100011110011111000000101000011100110011001110000000111100112121111221111222211111112111122221221222211122112221111212112112212211211111111111111111111111", "positions_angstrom": [[1.491, 1.993, 8.679], [2.434, 3.961, 10.387], [9.067, 2.102, 5.173], [3.024, 1.899, 13.804], [9.126, 8.83, 7.33], [9.115, 6.326, 12.832], [10.117, 4.784, 8.054], [3.852, 3.66, 6.342], [1.049, 8.034, 7.397], [8.751, 9.318, 17.122], [8.272, 7.332, 5.33], [5.706, 0.946, 7.9], [7.145, 2.318, 9.477], [0.228, 10.258, 8.506], [5.2, 6.271, 6.956], [8.322, 10.027, 5.135], [3.523, 3.583, 7.902], [0.633, 0.903, 9.528], [1.854, 4.129, 11.914], [10.284, 4.788, 14.744], [8.392, 3.323, 11.573], [2.605, 4.09, 5.429], [10.39, 8.672, 8.333], [9.878, 1.773, 10.093], [7.072, 8.998, 11.955], [6.881, 3.098, 10.88], [6.322, 9.402, 10.585], [9.8, 3.256, 10.731], [1.323, 4.971, 5.804], [8.034, 4.657, 5.526], [4.728, 7.453, 5.95], [4.507, 6.543, 8.404], [7.152, 0.854, 8.651], [3.943, 8.838, 6.246], [3.129, 7.97, 10.276], [4.949, 4.838, 6.252], [9.973, 4.481, 9.645], [9.481, 3.463, 7.35], [6.614, 1.457, 5.454], [8.233, 0.871, 7.432], [0.058, 4.29, 5.064], [5.674, 8.26, 9.67], [1.598, 8.183, 12.891], [4.189, 7.972, 9.056], [1.112, 4.947, 7.432], [1.286, 8.006, 5.785], [0.397, 3.426, 11.882], [3.876, 1.943, 10.002], [4.82, 10.1, 5.82], [6.773, 6.34, 7.217], [6.375, 4.594, 11.216], [10.451, 8.024, 9.809], [9.26, 3.594, 5.733], [5.319, 1.043, 6.309], [2.816, 2.888, 9.197], [1.305, 0.303, 17.145], [4.598, 1.295, 11.292], [9.29, 6.03, 7.415], [9.034, 8.709, 5.706], [0.013, 8.662, 5.056], [8.076, 6.075, 6.334], [2.578, 8.879, 5.396], [1.52, 6.485, 5.307], [8.101, 0.973, 5.809], [7.637, 8.588, 14.615], [6.577, 8.418, 13.391], [8.163, 9.804, 15.704], [9.446, 0.024, 14.982], [3.565, 8.89, 7.825], [4.25, 2.17, 5.913], [1.376, 0.131, 10.76], [7.422, 10.168, 9.679], [6.849, 5.434, 23.237], [4.815, 7.062, 15.527], [4.137, 5.671, 23.337], [2.817, 9.517, 19.082], [1.054, 10.314, 19.848], [4.437, 9.888, 17.81], [6.275, 2.158, 18.137], [4.254, 1.769, 23.376], [8.161, 0.32, 23.379], [3.704, 1.082, 12.598], [7.352, 4.117, 20.1], [5.873, 8.727, 19.085], [8.323, 2.87, 16.825], [6.919, 7.362, 22.551], [1.355, 3.627, 21.768], [5.216, 7.384, 23.77], [10.435, 3.552, 23.356], [0.998, 3.175, 17.048], [6.702, 0.15, 15.8], [0.858, 5.404, 19.073], [1.765, 1.017, 14.286], [1.022, 1.776, 18.574], [8.09, 1.548, 20.939], [1.556, 8.257, 18.218], [9.512, 9.142, 23.172], [2.249, 6.253, 20.35], [4.113, 5.658, 19.501], [7.658, 7.949, 19.36], [9.656, 4.359, 16.556], [7.978, 8.12, 23.944], [8.264, 6.244, 21.406], [9.127, 5.171, 22.931], [5.644, 2.018, 21.944], [1.881, 7.218, 16.554], [2.668, 2.178, 22.295], [4.847, 5.458, 21.522], [10.012, 6.904, 19.425], [2.283, 5.084, 22.774], [2.932, 0.061, 23.536], [8.436, 9.075, 21.462], [6.339, 3.94, 21.789], [3.984, 2.297, 15.064], [3.271, 9.668, 21.138], [1.588, 3.575, 19.724], [10.21, 6.831, 23.417], [4.127, 8.998, 23.006], [0.364, 6.404, 13.782], [5.024, 9.158, 15.98], [4.584, 3.719, 23.851], [5.445, 0.079, 23.497], [7.972, 3.358, 22.835], [2.39, 5.957, 14.956], [9.541, 4.237, 18.802], [8.166, 5.983, 19.33], [5.991, 0.136, 19.904], [9.338, 1.863, 22.714], [8.131, 5.72, 17.143], [0.159, 0.414, 23.324], [4.59, 3.669, 19.93], [4.878, 1.796, 19.456], [6.781, 0.178, 21.871], [8.194, 2.547, 18.948], [1.726, 5.679, 12.343], [2.83, 7.412, 23.232], [1.641, 0.282, 21.803], [2.934, 8.826, 15.566], [1.247, 6.889, 22.025], [5.752, 8.833, 21.603], [0.309, 1.895, 21.262], [0.053, 5.186, 21.351], [0.789, 8.858, 22.14], [5.035, 10.317, 10.87], [2.88, 4.083, 16.096], [6.318, 2.571, 15.902], [6.157, 6.851, 13.109], [3.629, 7.325, 13.692], [2.855, 5.573, 17.875], [9.624, 1.217, 18.71], [5.053, 4.307, 16.613], [3.039, 1.229, 19.066], [2.644, 3.378, 13.149], [9.634, 9.117, 19.077], [0.456, 7.912, 15.284], [5.957, 6.012, 18.705], [7.439, 5.269, 12.892], [5.146, 9.084, 13.836], [0.466, 5.862, 17.136], [4.141, 7.815, 19.422], [6.227, 8.143, 17.17], [7.01, 4.482, 14.648], [6.174, 5.981, 16.614], [1.446, 8.664, 11.009], [0.884, 10.114, 15.379], [5.927, 2.11, 11.756]]}, "structure_after_r2SCAN": {"cell_angstrom": [10.5, 10.5, 29.0], "elements": "O O O Si O O Si Si O O O O O O Si O O Si Si O O O Si O O Si Si Si Si O O O Si Si O O O O O O O O O Si O Si O O O O O O Si Si Si O Si O Si O Si O O Si O Si Si O O O O O O O Hf Hf O O O Hf O O O Hf O Hf Hf O O O O Hf O Hf O O Hf O Hf O Hf O O Hf O Hf O O O O O O Hf O O O O Hf Hf Hf O O O O O Hf O Hf O O O Hf Hf Hf O O Hf O Hf O O O O O Tb Tb O Tb O O O O O Tb O O Zr O O O O O Zr Zr Zr O", "tags": "0101010001001100011110011111000000101000011100110011001110000000111100112121111221111222211111112111122221221222211122112221111212112112212211211111111111111111111111", "positions_angstrom": [[1.491, 1.993, 8.679], [2.407, 3.938, 10.349], [9.067, 2.102, 5.173], [2.78, 1.8, 13.634], [9.126, 8.83, 7.33], [8.881, 6.48, 12.49], [10.117, 4.784, 8.054], [3.852, 3.66, 6.342], [1.049, 8.034, 7.397], [8.337, 9.353, 16.897], [8.272, 7.332, 5.33], [5.706, 0.946, 7.9], [7.115, 2.315, 9.436], [0.281, 10.235, 8.544], [5.2, 6.271, 6.956], [8.322, 10.027, 5.135], [3.523, 3.583, 7.902], [0.59, 0.953, 9.526], [1.754, 4.125, 11.83], [9.853, 4.805, 14.331], [8.304, 3.346, 11.518], [2.605, 4.09, 5.429], [10.39, 8.672, 8.333], [9.781, 1.798, 9.988], [7.019, 8.961, 11.878], [6.805, 3.098, 10.811], [6.332, 9.407, 10.508], [9.712, 3.255, 10.685], [1.323, 4.971, 5.804], [8.034, 4.657, 5.526], [4.728, 7.453, 5.95], [4.507, 6.543, 8.404], [7.152, 0.854, 8.651], [3.943, 8.838, 6.246], [3.16, 8.004, 10.305], [4.949, 4.838, 6.252], [9.935, 4.503, 9.638], [9.481, 3.463, 7.35], [6.614, 1.457, 5.454], [8.233, 0.871, 7.432], [0.058, 4.29, 5.064], [5.699, 8.284, 9.568], [1.359, 8.214, 12.691], [4.189, 7.975, 9.053], [1.112, 4.947, 7.432], [1.286, 8.006, 5.785], [0.328, 3.368, 11.815], [3.895, 1.946, 9.927], [4.82, 10.1, 5.82], [6.773, 6.34, 7.217], [6.275, 4.591, 11.01], [10.412, 7.99, 9.782], [9.26, 3.594, 5.733], [5.319, 1.043, 6.309], [2.81, 2.88, 9.173], [0.988, 0.274, 16.785], [4.574, 1.291, 11.228], [9.29, 6.03, 7.415], [9.034, 8.709, 5.706], [0.013, 8.662, 5.056], [8.076, 6.075, 6.334], [2.578, 8.879, 5.396], [1.52, 6.485, 5.307], [8.101, 0.973, 5.809], [7.288, 8.433, 14.484], [6.317, 8.334, 13.195], [7.818, 9.749, 15.441], [9.112, -0.113, 14.667], [3.565, 8.89, 7.825], [4.25, 2.17, 5.913], [1.32, 0.267, 10.799], [7.475, 10.17, 9.658], [6.484, 5.43, 22.842], [4.399, 7.039, 15.225], [3.772, 5.667, 22.942], [2.439, 9.518, 18.685], [0.701, 10.326, 19.461], [4.081, 9.907, 17.455], [5.903, 2.156, 17.776], [3.888, 1.764, 22.982], [7.796, 0.315, 22.984], [3.599, 1.068, 12.461], [6.982, 4.093, 19.711], [5.499, 8.725, 18.734], [7.987, 2.842, 16.468], [6.553, 7.357, 22.156], [0.99, 3.623, 21.373], [4.85, 7.38, 23.375], [10.07, 3.547, 22.962], [0.598, 3.152, 16.654], [6.369, 0.113, 15.439], [0.469, 5.398, 18.691], [1.444, 0.966, 13.916], [0.66, 1.774, 18.203], [7.731, 1.541, 20.554], [1.197, 8.213, 17.875], [9.146, 9.138, 22.778], [1.878, 6.242, 19.96], [3.747, 5.65, 19.123], [7.242, 7.899, 19.028], [9.286, 4.357, 16.175], [7.612, 8.115, 23.549], [7.899, 6.24, 21.011], [8.762, 5.167, 22.536], [5.279, 2.014, 21.549], [1.609, 7.179, 16.242], [2.302, 2.174, 21.9], [4.482, 5.454, 21.128], [9.628, 6.891, 19.044], [1.918, 5.08, 22.379], [2.567, 0.056, 23.142], [8.071, 9.071, 21.067], [5.974, 3.936, 21.394], [3.659, 2.084, 14.961], [2.917, 9.673, 20.732], [1.228, 3.573, 19.326], [9.845, 6.827, 23.022], [3.761, 8.994, 22.612], [0.092, 6.438, 13.51], [4.66, 9.152, 15.648], [4.219, 3.714, 23.457], [5.08, 0.075, 23.102], [7.607, 3.354, 22.44], [2.027, 5.925, 14.631], [9.173, 4.226, 18.422], [7.778, 5.957, 18.945], [5.658, 0.13, 19.512], [8.973, 1.859, 22.319], [7.795, 5.732, 16.795], [-0.206, 0.409, 22.929], [4.226, 3.657, 19.535], [4.51, 1.779, 19.106], [6.416, 0.174, 21.476], [7.842, 2.532, 18.565], [1.592, 5.691, 12.138], [2.465, 7.407, 22.838], [1.275, 0.278, 21.408], [2.573, 8.814, 15.24], [0.882, 6.885, 21.63], [5.386, 8.828, 21.209], [-0.055, 1.889, 20.866], [-0.316, 5.176, 20.954], [0.424, 8.854, 21.745], [5.061, 10.35, 10.759], [2.518, 4.037, 15.736], [5.978, 2.528, 15.575], [5.894, 6.792, 12.836], [3.374, 7.204, 13.32], [2.501, 5.552, 17.488], [9.276, 1.219, 18.342], [4.697, 4.302, 16.182], [2.675, 1.246, 18.689], [2.517, 3.378, 13.096], [9.233, 9.101, 18.832], [0.119, 7.873, 14.987], [5.583, 5.949, 18.297], [7.308, 5.31, 12.689], [4.865, 9.018, 13.507], [0.121, 5.835, 16.742], [3.77, 7.792, 19.02], [5.844, 8.121, 16.824], [6.761, 4.558, 14.426], [5.841, 5.957, 16.227], [1.402, 8.78, 10.874], [0.58, 10.043, 15.042], [5.878, 2.128, 11.737]]}, "notes_on_the_results": {"known_limit": "Where our DFT code holds a lanthanide's 4f shell in the core, it uses pslibrary's PAW files with an added f projector. That projector was set by agreement with VASP, so a repeat in VASP isn't wholly independent. "}, "run_times": ["melt and quench of 2 cells with the learned potential PET-MAD, 64 runs (166 atoms): 2,493 to 5,575 s each on 4 vCPUs (AMD EPYC, Intel Xeon).", "r²SCAN relaxation in our DFT code, 127 runs (166 atoms): 112 to 939 s each on 16 vCPUs (AMD EPYC, Intel Xeon).", "HSE06 single point in our DFT code, 4 runs (166 atoms): 434 to 899 s each on 16 vCPUs (AMD EPYC, Intel Xeon)."]}